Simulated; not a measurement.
{"formula": "Be2Si2As3P", "space_group": "C2", "property": "Raman spectrum", "method": {"name": "harmonic modes at Γ, from force constants, Born charges and Raman tensors by perturbation theory in r²SCAN, with Placzek's formula for a powder's areas at 532 nm and 300 K, off resonance", "program": "The DFT code, with our own scripts for the modes, their symmetries and their areas", "known_error": "In our tests on 40 insulators, half of 110 measured Raman lines were met within 1.4%, and nine in ten within 7%; the line of largest area was the one that is measured strongest in 8 of 10 crystals (whose spectra we took from memory), and no efficiency was set against a measured one."}, "notes": ["Strongest means of largest area. Widths aren't calculated, and a narrow line may stand taller.", "Only a few kinds of bond are examined in naming a mode's motion, so it may also stretch others.", "The remaining notes are on the crystal's structure and ground state.", "The gap in r²SCAN is typically 20 to 30% too narrow, by our tests."], "caution": "Some of these results are doubtful; see the notes after them.", "values": {"lines_allowed_by_symmetry": 21, "strongest_line_cm-1": 254, "strongest_line_percent_of_area": 16, "strongest_line_efficiency_1e-9_per_cm_per_sr": 1200, "total_efficiency_1e-9_per_cm_per_sr": 7100, "lines": [{"frequency_cm-1": 138, "symmetry": "A", "area_percent_of_strongest": 7, "kinetic_energy_and_motion": "As 77%"}, {"frequency_cm-1": 139, "symmetry": "B", "area_percent_of_strongest": 4, "kinetic_energy_and_motion": "As 77%"}, {"frequency_cm-1": 165, "symmetry": "A", "area_percent_of_strongest": 53, "kinetic_energy_and_motion": "As 90%"}, {"frequency_cm-1": 183, "symmetry": "B", "area_percent_of_strongest": 43, "kinetic_energy_and_motion": "As 78%"}, {"frequency_cm-1": 186, "symmetry": "A", "area_percent_of_strongest": 54, "kinetic_energy_and_motion": "As 80%"}, {"frequency_cm-1": 187, "symmetry": "B", "area_percent_of_strongest": 39, "kinetic_energy_and_motion": "As 75%"}, {"frequency_cm-1": 254, "symmetry": "A", "area_percent_of_strongest": 100, "kinetic_energy_and_motion": "P 43%, As 39%"}, {"frequency_cm-1": 254, "symmetry": "B", "area_percent_of_strongest": 7, "kinetic_energy_and_motion": "P 48%, As 37%"}, {"frequency_cm-1": 285, "symmetry": "B", "area_percent_of_strongest": 13, "kinetic_energy_and_motion": "P 45%, As 42%"}, {"frequency_cm-1": 388, "symmetry": "B", "area_percent_of_strongest": 21, "kinetic_energy_and_motion": "Si 75%, As 23%"}, {"frequency_cm-1": 395, "symmetry": "A", "area_percent_of_strongest": "<1", "kinetic_energy_and_motion": "Si 80%, As 17%"}, {"frequency_cm-1": 408, "symmetry": "A", "area_percent_of_strongest": 6, "kinetic_energy_and_motion": "Si 79%, As 18%"}, {"frequency_cm-1": 409, "symmetry": "B", "area_percent_of_strongest": 4, "kinetic_energy_and_motion": "Si 82%"}, {"frequency_cm-1": 443, "symmetry": "A", "area_percent_of_strongest": 17, "kinetic_energy_and_motion": "Si 62%, P 22%"}, {"frequency_cm-1": 456, "symmetry": "B", "area_percent_of_strongest": 3, "kinetic_energy_and_motion": "Si 48%, P 39%"}, {"frequency_cm-1": 498, "symmetry": "B", "area_percent_of_strongest": 14, "kinetic_energy_and_motion": "Be 94%; stretches Be–As"}, {"frequency_cm-1": 501, "symmetry": "A", "area_percent_of_strongest": 8, "kinetic_energy_and_motion": "Be 87%; stretches Be–As"}, {"frequency_cm-1": 527, "symmetry": "B", "area_percent_of_strongest": 90, "kinetic_energy_and_motion": "Be 81%; stretches Be–As"}, {"frequency_cm-1": 531, "symmetry": "A", "area_percent_of_strongest": 75, "kinetic_energy_and_motion": "Be 85%; stretches Be–As"}, {"frequency_cm-1": 561, "symmetry": "B", "area_percent_of_strongest": 27, "kinetic_energy_and_motion": "Be 79%, P 16%; stretches Be–P"}, {"frequency_cm-1": 569, "symmetry": "A", "area_percent_of_strongest": 23, "kinetic_energy_and_motion": "Be 88%; stretches Be–As and Be–P"}], "optical_modes_by_where_symmetry_allows_them": {"Raman and infrared": "10A + 11B"}, "mean_electronic_permittivity": 9.41}, "structure": {"cell": {"a": 11.766, "b": 5.283, "c": 5.275, "beta": 116.52}, "sites": [["Be", "4c", 0.1219, 0, 0.8638], ["Si", "4c", 0.1232, 0.5138, 0.379], ["As", "2a", 0, 0.2419, 0], ["As", "4c", 0.25, 0.2577, 0.7682], ["P", "2b", 0, 0.7697, 0.5]], "relaxed_in": "r²SCAN", "starting_structure": "a calculated one from the Open Quantum Materials Database"}, "ground_state": {"method": "r²SCAN", "program": "dft", "energy_above_hull_meV_per_atom": 4, "magnetic_order": "none"}, "notes_on_the_results": {"notes": ["The line at 527 cm⁻¹ is 90% as strong as the strongest, so a small error could make them change places.", "In the vibration at 254 cm⁻¹, with the largest move of an atom taken as 0.1 Å, the first-order changes of length include +0.02 Å for Be–P (2.18 Å long), +0.03 Å for Be–As (2.25 to 2.26 Å long), −0.02 Å for Si–P (2.27 Å long) and −0.04 to −0.03 Å for Si–As (2.35 to 2.36 Å long).", "For the three strongest lines, the sites with at least 15% of the kinetic energy are: P (43%) and As1 (24%) in the A line at 254 cm⁻¹; Be (81%) in the B line at 527 cm⁻¹; Be (85%) in the A line at 531 cm⁻¹. An element's sites are numbered in the structure's order.", "With a least direct gap of only 1.33 eV in r²SCAN, the Raman strengths are rough, and in our test a gap of 1.2 eV gave ZnO the wrong strongest line. They grow fast as a gap narrows, so any error in the gap shows in them, and a laser of 2.33 eV that is near the real gap, or above it, gives other strengths, by resonance.", "Polar modes are given at their transverse frequencies, with only the Raman area that is scattered within about 15 cm⁻¹ of those. Their longitudinal and oblique waves scatter at other frequencies, up to 575 cm⁻¹, and are left out of the lines, the total and the shares.", "A separate calculation of its harmonic spectrum, by frozen waves, found no imaginary mode at its own wavevectors."]}, "run_times": {"this_property": ["r²SCAN DFPT Γ-point phonons, permittivity and Born charges with their ground state (8 atoms, 147 k-points, 9×9×9 k-mesh for the density and further k-points of its own for the field's response): 96 s on 16 vCPUs (AMD EPYC).", "r²SCAN DFPT Raman tensors and χ⁽²⁾ with their ground state (8 atoms, 5×5×5 k-mesh, 10×10×10 k-mesh for the density and further k-points of its own for the field's response): 6.0 min on 16 vCPUs (AMD EPYC).", "Together these used 2.0 vCPU-hours."]}}